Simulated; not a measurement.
{"formula": "TiPt4Zn3", "space_group": "Pmma", "property": "relaxed structure and formation energy", "method": {"name": "r²SCAN", "program": "our DFT code", "known_error": "On alloys and other crystals with few anions or none in our tests, it missed measured formation enthalpies by 0.05 eV per atom and volumes by 1.5% on average. Its competing phases and elements may have used any of our builds. Put on one zero, their energies agreed within 0.13 meV per atom in nine of ten, but about one magnetic run in fifty ended in another state."}, "notes": ["A learned potential took the relaxation's first steps, and DFT finished it. No distortion of lower symmetry was looked for, except any that an order of spins or orbitals brings, so the crystal may be unstable against one.", "The values with spin–orbit coupling rest on a further run, with no atom moved. All the others leave it out. In our tests on six compounds, our DFT code and VASP differed by 0.01 eV per atom on average in the coupling's effect on the formation energy.", "The hull is built from a list of measured and predicted phases of these elements, in the same method. Most of those were relaxed by a learned potential and then loosely by DFT, which in a few left the potential's cell as it was.", "In our tests the cohesive energies of 22 transition metals missed by 0.4 eV per atom on average, and a compound carries its elements' errors in proportion.", "The states at the Fermi level are averaged over about 0.1 eV.", "A label such as Pt1 counts that element's sites, in the structure's order.", "The formation energy is relative to ω-Ti (lower in r²SCAN than its usual form), fcc Pt and hcp Zn.", "Our list of phases has no other structure of this formula, so none was compared."], "structure": {"cell": {"a": 8.975, "b": 5.642, "c": 4.582}, "sites": [["Ti", "2a", 0, 0, 0], ["Pt", "4h", 0, 0.252, 0.5], ["Pt", "4k", 0.25, 0.253, 0.0933], ["Zn", "2b", 0, 0.5, 0], ["Zn", "2e", 0.25, 0, 0.5919], ["Zn", "2f", 0.25, 0.5, 0.5934]], "relaxed_in": "r²SCAN", "before_relaxation": {"source": "a calculated one from the Alexandria database", "space_group": "Pmma", "cell": {"a": 9.069, "b": 5.67, "c": 4.636}, "sites": [["Ti", "2a", 0, 0, 0], ["Pt", "4h", 0, 0.2516, 0.5], ["Pt", "4k", 0.25, 0.252, 0.0964], ["Zn", "2b", 0, 0.5, 0], ["Zn", "2e", 0.25, 0, 0.596], ["Zn", "2f", 0.25, 0.5, 0.5963]]}}, "values": {"formation_energy_eV_per_atom": -0.757, "energy_above_hull_meV_per_atom": 12, "cohesive_energy_eV_per_atom": 4.74, "band_gap_eV": 0.0, "states_at_fermi_level_per_eV_per_atom": 0.28, "unenhanced_sommerfeld_coefficient_mJ_per_K2_per_mol_of_atoms": 0.66, "density_g_per_cm3": 14.66, "volume_Å3_per_atom": 14.5, "magnetic_order": "none", "formation_energy_with_spin_orbit_eV_per_atom": -0.73, "band_gap_with_spin_orbit_eV": 0.0, "states_at_fermi_level_with_spin_orbit_per_eV_per_atom": 0.28, "dimensions_of_bonding": 3, "is_polar": false, "nearest_neighbours_Å": {"Pt–Zn": 2.68, "Ti–Pt": 2.69}, "neighbours": {"Ti": "8 Pt (4 at 2.69 and 4 at 2.70 Å) and 4 Zn (2 at 2.82 and 2 at 2.92 Å) [cuboctahedron]", "Pt1": "6 Zn (4 at 2.68 and 2 at 2.69 Å), 2 Ti at 2.70 Å and 4 Pt (1 at 2.80, 1 at 2.84 and 2 at 2.92 Å) [cuboctahedron]", "Pt2": "6 Zn (4 at 2.68, 1 at 2.69 and 1 at 2.70 Å), 2 Ti at 2.69 Å and 4 Pt (1 at 2.79, 1 at 2.85 and 2 at 2.92 Å) [anticuboctahedron]", "Zn1": "8 Pt at 2.68 Å, 2 Ti at 2.82 Å and 2 Zn at 2.92 Å [cuboctahedron]", "Zn2": "8 Pt (6 at 2.69 and 2 at 2.70 Å), 2 Zn at 2.82 Å and 2 Ti at 2.92 Å [anticuboctahedron]", "Zn3": "8 Pt at 2.68 Å and 4 Zn (2 at 2.82 and 2 at 2.92 Å) [anticuboctahedron]"}, "lowest_mixture_of_other_formulas": [{"formula": "PtZn", "space_group": "P4/mmm", "share_of_atoms": 0.5, "formation_energy_eV_per_atom": -0.632, "structure_is_from": "the Materials Project"}, {"formula": "TiPt2Zn", "space_group": "I4/mmm", "share_of_atoms": 0.5, "formation_energy_eV_per_atom": -0.906, "structure_is_from": "our own calculations"}], "energy_above_that_mixture_meV_per_atom": 12}, "notes_on_the_results": {"notes": ["The relaxed crystal is itself among the listed phases, one from Alexandria.", "No lower state came from starting with parallel or opposed spins.", "Its electrons could fill whole bands, but these overlap the next by at least 1.38 eV."]}, "run_times": {"relaxation_and_ground_state": ["The learned potential PET-MAD, first guess at the structure, which DFT may not use (16 atoms): 14 s on 4 vCPUs (Intel Xeon).", "Our DFT code, r²SCAN single point, 11 runs: from 20 s (16 atoms, 144 k-points, light settings) to 90 s (32 atoms, 72 k-points, spin-polarised, light settings) on 4 vCPUs, summing to 7.8 min.", "Our DFT code, r²SCAN relaxation (16 atoms, 180 k-points, 5 steps): 32 s on 4 vCPUs (Intel Xeon 6975P-C).", "Our DFT code, r²SCAN single point with band energies (16 atoms, 180 k-points, bands at 195 k-points): 14 s on 16 vCPUs (AMD EPYC).", "Our DFT code, r²SCAN single point with density of states (16 atoms, 108 k-points, 864-point k-mesh for the density of states): 44 s on 4 vCPUs (Intel Xeon 6975P-C).", "Our DFT code, r²SCAN+SOC single point with density of states (16 atoms, 108 k-points, 864-point k-mesh for the density of states): 61 s on 16 vCPUs (Intel Xeon).", "Together these used 57 vCPU-minutes."]}}